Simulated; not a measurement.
{"formula": "TaNb4Al", "space_group": "C2/m", "property": "optical response and colour of a metal", "method": {"name": "r²SCAN", "program": "dft", "known_error": "In our tests on 21 metals, its reflectance near 633 nm missed the measured one by 4 percentage points in the median, but by 19 to 28 in copper, TiN and AuAl₂, and in an earlier test by 38 in VN."}, "notes": ["The spectrum is that of independent particles, without local fields or spin–orbit coupling. The free electrons' damping isn't calculated, but taken as 0.1 eV. The transitions between bands are smeared by 0.1 eV, and their lifetimes, which would smooth peaks and dips, are left out.", "A reflectance is a flat surface's at normal incidence, and the colour is that of its mirror reflection in daylight. They and ε are means over polarisations. The film is free-standing and has that mean ε, and the sunlight is AM1.5G. The sphere is far smaller than the wavelength, and a value for a range is a mean over photon energy.", "The lowest plasmon is taken as the first energy at which ε₁ rises through zero with an ε₂ under 2, or under 5 if that zero is sharp. The strongest peak of energy loss can lie far higher. Over 8 eV ε₁ often grazes zero, so the plasmon can be many eV wide, and another zero could have counted. Its energy hasn't been tested against measurement."], "structure": {"cell": {"a": 10.276, "b": 3.485, "c": 6.164, "beta": 104.71}, "sites": [["Ta", "2a", 0, 0, 0], ["Nb", "4i", 0.3325, 0, 0.6724], ["Nb", "4i", 0.3368, 0, 0.177], ["Al", "2c", 0, 0, 0.5]], "relaxed_in": "r²SCAN", "starting_structure": "a calculated one from the Alexandria database"}, "values": {"unscreened_plasma_energy_of_free_electrons_eV": 4.29, "least_unscreened_plasma_energy_over_polarisations_eV": 3.31, "polarisation_of_plasmon_and_onset": "in the direction in which the crystal conducts best", "lowest_plasmon_eV": 19.95, "interband_onset_eV": null, "reflectance_percent": {"450 nm": 54, "550 nm": 60, "633 nm": 64, "650 nm": 64}, "permittivity_at_633_nm": {"ε1": -7.6, "ε2": 28}, "interband_ε2": {"0.5 eV": 104, "0.75 eV": 76, "1 eV": 49, "1.25 eV": 43, "1.5 eV": 39, "2 eV": 27, "3 eV": 16, "5 eV": 13}, "plasmonic_quality_−ε1/ε2_at_633_nm": 0.27, "colour_CIELAB": {"L*": 82, "a*": 1, "b*": 6, "C*": 6}, "sunlight_absorbed_by_an_opaque_piece_percent": 35, "daylight_through_a_10_nm_film_percent": 19, "width_of_hyperbolic_range_eV": 0.0, "absorption_of_a_small_sphere_in_water_um2_per_um3": {"400 to 700 nm": 13, "700 to 1350 nm": 3.6}, "mean_interband_ε2_from_800_to_2500_nm": 58}, "ground_state": {"method": "r²SCAN", "program": "dft", "energy_above_hull_meV_per_atom": 98, "magnetic_order": "none"}, "notes_on_the_results": {"notes": ["The free electrons' plasma energy is 4.29 eV (5.1 along c, 4.3 along b and 3.3 perpendicular to the bc plane). The plasmon is given for light polarised in the direction in which the crystal conducts best. That polarisation's ε₁ first rises through zero at 1.28 eV, but with an ε₂ of 45 that is too damped to count as a plasmon. The lowest zero that is sharp, or has little loss, is the plasmon at 19.95 eV.", "For light polarised in the direction in which the crystal conducts best, the ε₂ of the transitions between bands is already over 1 at 0.3 eV, the lowest energy that is looked at, so no onset is given. A clear window, in which it stays under 1 just above the plasmon, is looked for only where the plasmon lies under 5 eV.", "At 633 nm, depending on the polarisation, the reflectance runs from 60 to 67%, a contrast of 7 points.", "The absorption of a small sphere of it in water has no strong, clear peak between 0.5 and 5 eV, but rises to 38 μm² per μm³ by 5 eV. The sphere's plasmon needs ε₁ near −3.5 and a small ε₂.", "From 2.76 eV to 3.79 eV, ε₁ is negative for one polarisation and positive for another, and that is the widest of several such stretches. But to count as hyperbolic it has to be larger in size than ε₂ in both, and no such range is 0.05 eV wide. Within that stretch it comes nearest at 3.20 eV, where ε is −1.6 + 16i along c and 1.7 + 17i along b."]}, "run_times": {"this_property": ["r²SCAN single point with independent-particle optics (6 atoms, 588 k-points, 92 bands, k·p interpolation between the k-points): 2.3 min on 4 vCPUs (Intel Xeon)."]}}